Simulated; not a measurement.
{"formula": "BaYCuTe2Se", "space_group": "Cmcm", "property": "phonon spectrum", "method": {"name": "harmonic phonons by finite displacements in r²SCAN+rVV10", "program": "The DFT code for the forces and phonopy 4.13 for the interpolation, with our own scripts for the force constants and sums", "known_error": "In our tests of r²SCAN on insulators without moments, the highest optical frequency at Γ, without any longitudinal shift, was typically 1.3% from the measured one (91 crystals) and the entropy at 298 K 1.2% (62), with nine in ten within about 6 and 4%, but one soft polar mode was 30% too low."}, "notes": ["The force constants are from frozen waves at 6 distinct wavevectors, on a superlattice that is at least 8 Å across.", "The LO–TO splitting is from Born charges and ε∞ found by perturbation theory with r²SCAN.", "The optical frequencies at Γ are without the shift of the longitudinal modes.", "On a superlattice under 10 Å across the displacements may be off by 5% or more, since it has few of the long waves on which they rest.", "The sums over the modes are given whether or not the crystal survives to each temperature, and leave out anharmonicity and thermal expansion.", "An instability between the calculated wavevectors could be missed, as could a weak one to a uniform strain.", "The Debye temperature is that of a Debye spectrum with the same mean frequency, and can lie far from the usual one, which rests on the sound waves.", "The dispersion's lines are in the reciprocal axes of the conventional cell, and run from Γ up to the wave that doubles the primitive cell. A point with * is interpolated, which is least sure for the lowest branches, and can make a real mode imaginary. At ζ = 0 the longitudinal modes have their shift for that direction. On a superlattice under 10 Å across, a low mode with * can be off by half or more, as one was in our test of HfVGe.", "Wavevectors q are in the reciprocal axes of the conventional cell. After ≡ comes the shortest equivalent one.", "The values leave out spin–orbit coupling.", "The remaining notes are on the crystal's structure and ground state.", "r²SCAN+rVV10 puts Cu's and Ag's filled d levels too high, so such a compound's gap is typically 0.6 to 1.1 eV too narrow, and can close.", "With spin–orbit coupling a gap in r²SCAN+rVV10 is usually too narrow, so it needn't be nearer the real one than the gap without."], "values": {"has_imaginary_modes": false, "highest_frequency_cm-1": 214, "optical_frequencies_at_gamma_cm-1": [51, 53, 56, 56, 65, 69, 71, 75, 78, 82, 82, 84, 94, 94, 100, 107, 118, 126, 128, 134, 136, 136, 139, 140, 142, 146, 150, 150, 174, 179, 179, 180, 182], "highest_longitudinal_frequency_at_gamma_cm-1": 214, "frequencies_at_zone_boundary_cm-1": {"q = (0, 0, 1/2)": [31, 31, 33, 33, 54, 54, 57, 57, 72, 72, 77, 77, 85, 85, 95, 95, 104, 104, 105, 105, 123, 123, 135, 135, 140, 140, 144, 144, 148, 148, 153, 153, 179, 179, 206, 206], "q = (1, 0, 0) ≡ (0, 1, 0)": [42, 44, 47, 47, 48, 51, 52, 56, 60, 63, 68, 78, 79, 80, 90, 97, 98, 100, 104, 120, 130, 132, 136, 137, 137, 140, 141, 143, 144, 144, 154, 175, 176, 180, 183, 199], "q = (1, 0, 1/2) ≡ (0, 1, 1/2)": [43, 43, 48, 48, 51, 51, 54, 54, 67, 67, 74, 74, 84, 84, 92, 92, 101, 101, 110, 110, 124, 124, 136, 136, 139, 139, 143, 143, 145, 145, 150, 150, 191, 191, 194, 194], "q = (1/2, 1/2, 0)": [53, 56, 59, 67, 68, 69, 71, 73, 76, 76, 79, 81, 82, 87, 91, 96, 105, 109, 118, 119, 121, 133, 138, 139, 140, 145, 146, 147, 148, 152, 152, 166, 172, 173, 178, 180], "q = (1/2, 1/2, 1/2)": [59, 59, 62, 62, 69, 69, 72, 72, 78, 78, 83, 83, 85, 85, 97, 97, 106, 106, 119, 119, 122, 122, 139, 139, 144, 144, 145, 145, 149, 149, 152, 152, 176, 176, 184, 184]}, "dispersion_cm-1": {"(ζ, 0, 0)": {"ζ = 0": [0, 0, 0, 51, 53, 56, 56, 65, 69, 71, 75, 79, 82, 82, 85, 94, 94, 100, 107, 118, 126, 128, 135, 136, 137, 139, 140, 146, 150, 150, 174, 179, 179, 180, 182, 188], "ζ = 1/2*": [54, 56, 60, 63, 69, 70, 72, 72, 74, 79, 79, 81, 81, 87, 89, 95, 105, 114, 116, 118, 121, 133, 139, 139, 140, 145, 146, 147, 148, 152, 152, 167, 172, 174, 177, 179], "ζ = 1": [42, 44, 47, 47, 48, 51, 52, 56, 60, 63, 68, 78, 79, 80, 90, 97, 98, 100, 104, 120, 130, 132, 136, 137, 137, 140, 141, 143, 144, 144, 154, 175, 176, 180, 183, 199]}, "(0, ζ, 0)": {"ζ = 0": [0, 0, 0, 51, 53, 56, 56, 65, 69, 71, 75, 79, 82, 84, 84, 94, 100, 107, 108, 118, 126, 131, 134, 136, 137, 139, 142, 143, 146, 150, 150, 174, 179, 179, 180, 200], "ζ = 1/2*": [24, 28, 37, 48, 52, 55, 55, 56, 64, 69, 70, 73, 81, 84, 92, 98, 99, 104, 106, 119, 126, 132, 135, 136, 137, 139, 142, 142, 145, 147, 153, 177, 177, 179, 180, 200], "ζ = 1": [42, 44, 47, 47, 48, 51, 52, 56, 60, 63, 68, 78, 79, 80, 90, 97, 98, 100, 104, 120, 130, 132, 136, 137, 137, 140, 141, 143, 144, 144, 154, 175, 176, 180, 183, 199]}, "(0, 0, ζ)": {"ζ = 0": [0, 0, 0, 51, 53, 56, 56, 65, 69, 71, 76, 79, 82, 82, 84, 94, 100, 101, 107, 118, 126, 128, 134, 136, 137, 140, 142, 146, 148, 150, 150, 175, 179, 179, 182, 214], "ζ = 1/4*": [16, 17, 30, 43, 47, 56, 56, 71, 71, 71, 71, 79, 82, 83, 87, 94, 101, 101, 106, 117, 124, 125, 135, 135, 138, 142, 142, 146, 147, 150, 151, 162, 176, 181, 195, 212], "ζ = 1/2": [31, 31, 33, 33, 54, 54, 57, 57, 72, 72, 77, 77, 85, 85, 95, 95, 104, 104, 105, 105, 123, 123, 135, 135, 140, 140, 144, 144, 148, 148, 153, 153, 179, 179, 206, 206]}}, "density_of_states": {"bin_width_cm-1": 20, "percent_of_modes": [0, 2, 10, 20, 13, 11, 12, 18, 8, 5, 0]}, "mean_frequency_cm-1": 111, "mean_frequency_by_element_cm-1": {"Ba": 82, "Y": 135, "Cu": 100, "Te": 104, "Se": 139}, "debye_temperature_of_the_mean_frequency_K": 212, "widest_gap_cm-1": 0, "zero_point_energy_meV_per_atom": 20.6, "vibrational_free_energy_meV_per_atom": {"50 K": 19, "100 K": 13, "200 K": -15, "298 K": -54, "600 K": -218, "1000 K": -496}, "vibrational_entropy_J_per_K_mol_atoms": {"50 K": 6.8, "100 K": 18.2, "200 K": 33.5, "298 K": 43.0, "600 K": 60.2, "1000 K": 72.9}, "isochoric_heat_capacity_J_per_K_mol_atoms": {"50 K": 12.1, "100 K": 20.0, "200 K": 23.5, "298 K": 24.3, "600 K": 24.8, "1000 K": 24.9}, "isochoric_specific_heat_at_298_K_J_per_g_K": 0.233, "mean_on_site_force_constant_N_per_m": {"Ba": 60, "Y": 107, "Cu": 43, "Te": 91, "Se": 97}, "rms_displacement_along_one_axis_at_298_K_Å": {"Ba": 0.106, "Y": 0.093, "Cu": 0.137, "Te": 0.095, "Se": 0.093}, "rms_displacement_along_one_axis_at_0_K_Å": {"Ba": 0.041, "Y": 0.041, "Cu": 0.056, "Te": 0.039, "Se": 0.042}, "rms_displacement_by_axis_at_298_K_Å": {"Ba": {"a": 0.095, "b": 0.109, "c": 0.112}, "Y": {"a": 0.09, "b": 0.097, "c": 0.091}, "Cu": {"a": 0.16, "b": 0.126, "c": 0.122}, "Te": {"a": 0.094, "b": 0.093, "c": 0.097}, "Se": {"a": 0.094, "b": 0.1, "c": 0.084}}}, "structure": {"cell": {"a": 4.327, "b": 14.663, "c": 10.849}, "sites": [["Ba", "4c", 0, 0.2693, 0.25], ["Y", "4a", 0, 0, 0], ["Cu", "4c", 0, 0.5293, 0.25], ["Te", "8f", 0, 0.3595, 0.5609], ["Se", "4c", 0, 0.9383, 0.25]], "relaxed_in": "r²SCAN+rVV10", "starting_structure": "a calculated one from the Open Quantum Materials Database"}, "ground_state": {"method": "r²SCAN+rVV10", "program": "dft", "energy_above_hull_meV_per_atom": 0, "magnetic_order": "none"}, "notes_on_the_results": {"notes": ["The zone's boundary is listed only where a wave doubles the cell. The softest mode there has 41% of its kinetic energy on Te, 22% on Ba, 14% on Y, 12% on Cu and 12% on Se, and moves the atoms mostly along a.", "The spectrum has no gap wider than 6 cm⁻¹."]}, "run_times": {"this_property": ["r²SCAN+rVV10 single point, 55 runs: from 17 s (12 atoms, 192 k-points) to 81 s (24 atoms, 96 k-points) on 16 vCPUs (AMD EPYC), summing to 50 min.", "r²SCAN DFPT permittivity and Born charges with their ground state (12 atoms, 80 k-points, 240-point k-mesh for the density and further k-points of its own for the field's response): 2.0 min on 16 vCPUs (AMD EPYC).", "phonopy, phonon spectrum and thermal properties from given force constants (12 atoms): 3 s on 4 vCPUs (AMD EPYC).", "phonopy, phonon density of states from given force constants (12 atoms): 2 s on 4 vCPUs (AMD EPYC).", "phonopy, phonon dispersion from given force constants (12 atoms): 1 s on 4 vCPUs (AMD EPYC).", "Together these used 14 vCPU-hours."]}}